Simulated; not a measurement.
{"material": "amorphous SiO₂/largely crystalline HfO₂ with an oxide layer of 50% Lu and 50% Sc", "family": "dipole layers between amorphous silica and largely crystalline hafnia", "design": {"dopant": "Sc", "codopant": "Lu", "share": 50}, "added_cations_1e14_per_cm2": {"Lu": 3.63, "Sc": 3.63}, "method": "Learned potentials made this structure. NEP89 quenched the two films, and PET-MAD relaxed them, and then, with every mass set to 25 u, melted the middle of the stack at 5000 K, held it at 3200 K for 4.5 ps, cooled it to 1400 K in 9 ps and then to 100 K, and relaxed it. r²SCAN at 500 eV (PAW, Γ point, dipole correction) then relaxed it for up to 12 steps, towards 0.12 eV/Å. Atoms tagged 0 stayed where the potentials put them, and those tagged 2 moved as one body. The undoped stacks' and crystalline oxides' values were calculated beforehand in the DFT code, with the same PAW files. A threshold shift is the vacuum step of a blank, which is the same stack with a layer of HfO₂, less this stack's.", "check_against_measurements": "This method missed its check: for six elements, differences between mean shifts were 0.32 V off, where 0.25 was allowed and predicting no change gives 0.44. That supports a large change's direction, and not its size. The other quantities are unchecked. No measured shift was compared for Lu. Measured with Sc alone, in other stacks: −0.05 V for a whole film of its oxide, with fixed charge taken out (Adachi et al., ECS Transactions 11(4), 157, 2007).", "limits": "There is no silicon channel, gate metal or fixed charge, and the layer was put at the interface by hand. The potentials have no explicit long-range electrostatics. PET-MAD's energies favour large dipoles more than r²SCAN's do, so it probably exaggerates differences between layers. The slab's free faces can set its gap. The melt's height is fixed by an assumed volume for each oxide, which the added thickness mostly repeats.", "note": "This is one small glass. Its step scatters from glass to glass by 0.6 to 1.2 V, depending on the layer, so only the mean of many is a prediction. A state's shares are as the DFT code divides it among the atoms, and another division would give other shares.", "zero_of_the_shifts": "The blank only adds HfO₂ to HfO₂, which should shift nothing, yet its vacuum step lies 0.26 ± 0.05 V from that of the stack with no layer, for an unknown cause. So the zero of these shifts is unsure by about that much, and those from the blank were mostly more negative than the measured ones. This layer's mean shift is negative from the blank and positive from the stack with no layer, so the calculation doesn't show which way it moves a threshold.", "threshold_shift_of_all_cells_V": {"mean": -0.151, "standard_error": 0.079, "cells": 128, "mean_from_the_stack_with_no_layer": 0.113}, "r2SCAN": {"vacuum_step_hafnia_less_silica_eV": 0.043, "slab_gap_eV": 3.458, "highest_filled_state_shares": {"Si": 0.0, "O": 0.94, "Hf": 0.06, "Lu": 0.0, "Sc": 0.0}, "lowest_empty_state_shares": {"Si": 0.0, "O": 0.43, "Hf": 0.57, "Lu": 0.0, "Sc": 0.0}, "threshold_shift_V": -1.203, "largest_force_left_eV_per_angstrom": 0.275, "dopants": {"Lu": {"effective_coordination_number": 5.46, "oxygen_bond_angstrom": 2.217, "share_of_its_oxygens_on_Si": 0.56, "share_of_its_oxygens_on_Hf": 0.5}, "Sc": {"effective_coordination_number": 4.79, "oxygen_bond_angstrom": 2.087, "share_of_its_oxygens_on_Si": 0.33, "share_of_its_oxygens_on_Hf": 0.67}}, "Si_O_Si_bridges": 42, "oxygens_on_one_Si": 12, "O_O_bonds": 0}, "structure_from_the_learned_potentials": {"cell_angstrom": [10.5, 10.5, 29.0], "elements": "Si Si O O Si O Si O Si Si O O O O O O Si O O Si O O Si O O O O O Si O O O O Si O O Si Si O O Si O Si Si O O Si Si O O O O O O Si O O O O O O O Si O O Si O Si Si O O Si O O O O O O Hf O Hf O O O Hf O O O O O O O Hf O O Hf O O O Hf O Hf Hf Hf Hf O Hf O Hf Hf O Hf O O O O O Hf O O Hf Hf O O Hf Hf O O O O O O O O O Hf Hf O O O Hf O Hf Hf Lu O O O O O Sc O O Sc Lu O Lu O Sc Lu O O Sc O", "tags": "01010000111000011101111001001111111001100001110001010110001110011110111022211112211121111122122211112122122121122121211221212111121112221121111211111111111111111111", "positions_angstrom": [[4.026, 0.804, 6.084], [9.276, 3.42, 10.397], [7.85, 9.579, 5.238], [7.924, 6.122, 10.161], [6.425, 9.243, 5.996], [7.815, 1.216, 8.452], [9.622, 6.257, 5.913], [5.628, 2.714, 8.731], [4.952, 8.245, 10.553], [2.806, 2.527, 10.731], [2.657, 5.86, 11.955], [0.784, 2.546, 5.393], [5.471, 4.987, 5.444], [0.204, 5.222, 5.213], [9.85, 6.064, 7.532], [6.069, 7.74, 9.487], [6.919, 2.12, 9.449], [1.931, 9.887, 9.506], [6.724, 6.075, 7.505], [6.65, 6.286, 9.131], [10.252, 4.187, 9.404], [3.613, 3.822, 10.181], [9.697, 6.775, 14.003], [9.876, 7.841, 5.566], [8.093, 5.905, 5.404], [4.85, 9.838, 10.396], [2.8, 4.302, 5.332], [1.184, 4.244, 7.406], [8.248, 5.687, 11.713], [6.452, 1.334, 10.774], [1.569, 6.027, 9.31], [2.17, 1.904, 9.362], [9.536, 1.842, 10.694], [4.71, 4.023, 9.014], [5.565, 5.215, 9.699], [3.598, 0.368, 7.618], [8.024, 10.09, 8.362], [2.249, 6.706, 10.625], [5.298, 7.845, 12.082], [4.524, 2.376, 5.928], [1.084, 0.961, 5.696], [5.212, 10.276, 5.612], [9.383, 9.387, 5.808], [9.177, 0.281, 11.053], [9.232, 4.352, 11.728], [3.883, 1.519, 11.414], [1.238, 4.073, 5.794], [2.177, 0.593, 8.406], [4.113, 4.438, 7.585], [7.643, 2.239, 13.897], [6.049, 7.687, 5.597], [3.576, 7.489, 10.112], [2.629, 0.649, 5.216], [8.536, 9.817, 9.899], [8.254, 0.754, 13.915], [6.734, 9.429, 7.598], [9.28, 9.691, 7.413], [1.032, 0.646, 7.284], [7.781, 3.431, 9.786], [1.772, 2.854, 11.924], [1.136, 7.838, 11.008], [10.432, 10.447, 5.115], [4.257, 4.004, 6.028], [8.332, 0.139, 12.391], [8.984, 6.89, 12.512], [1.501, 9.401, 10.999], [0.195, 10.296, 11.456], [0.467, 5.274, 8.426], [5.183, 0.536, 11.452], [7.631, 10.044, 14.829], [2.396, 9.672, 12.345], [6.55, 6.152, 5.911], [5.489, 9.821, 23.073], [7.954, 8.402, 21.731], [2.939, 9.945, 23.186], [1.545, 2.653, 14.579], [10.257, 5.25, 14.118], [0.179, 1.265, 21.146], [5.56, 1.661, 19.04], [10.462, 9.973, 23.229], [9.79, 1.398, 22.876], [6.793, 8.522, 17.408], [0.191, 8.223, 21.136], [9.158, 3.169, 15.877], [9.557, 4.736, 22.744], [1.311, 8.883, 17.16], [5.624, 6.354, 17.365], [6.514, 3.502, 18.965], [3.861, 4.497, 17.278], [0.196, 4.743, 21.043], [3.05, 6.602, 23.114], [7.978, 4.55, 21.56], [4.271, 5.864, 15.767], [0.554, 3.061, 23.023], [8.423, 6.428, 23.204], [6.71, 10.006, 21.503], [4.049, 4.609, 14.206], [6.441, 10.251, 19.459], [5.412, 4.955, 21.141], [0.104, 4.609, 18.871], [5.518, 1.346, 21.268], [5.351, 8.05, 18.912], [4.194, 8.285, 22.625], [1.883, 3.057, 21.497], [2.964, 10.138, 16.847], [2.706, 8.312, 21.21], [1.595, 10.008, 21.58], [6.778, 6.534, 19.602], [4.245, 1.098, 22.877], [0.091, 1.067, 19.017], [7.16, 4.709, 16.05], [9.616, 8.077, 22.781], [0.363, 6.488, 23.085], [3.945, 9.177, 18.154], [2.784, 4.85, 21.27], [4.085, 3.134, 19.51], [5.771, 1.789, 23.885], [7.899, 3.362, 17.505], [8.876, 5.273, 18.026], [8.641, 3.008, 23.585], [6.92, 6.377, 21.687], [5.056, 5.065, 19.095], [8.029, 0.918, 22.156], [1.414, 10.048, 19.53], [4.313, 4.986, 22.779], [7.706, 6.69, 17.022], [7.031, 5.147, 12.655], [9.724, 0.57, 17.056], [0.892, 6.49, 19.246], [3.47, 3.062, 22.948], [9.296, 8.156, 17.516], [5.392, 8.413, 20.967], [1.046, 3.857, 17.174], [5.542, 6.814, 23.061], [2.724, 1.194, 21.356], [1.677, 6.512, 21.516], [2.827, 2.931, 17.963], [9.335, 10.025, 19.376], [6.002, 4.341, 23.565], [1.418, 2.95, 19.494], [0.289, 2.148, 16.021], [3.984, 6.65, 19.387], [0.292, 8.399, 18.863], [6.831, 2.855, 22.646], [10.144, 9.326, 15.746], [9.891, 0.865, 14.339], [1.612, 10.247, 15.0], [5.45, 6.964, 14.52], [5.473, 0.009, 12.921], [8.586, 7.026, 15.187], [7.903, 10.108, 17.926], [2.589, 6.634, 15.016], [9.441, 2.797, 18.753], [5.776, 9.037, 14.196], [1.33, 1.008, 13.207], [4.136, 1.347, 17.59], [1.878, 4.637, 13.672], [7.054, 1.474, 17.59], [2.365, 8.498, 14.194], [5.017, 5.826, 12.729], [4.011, 9.301, 15.232], [1.603, 1.285, 17.419], [8.13, 4.075, 14.388], [0.29, 7.98, 14.135]]}, "structure_after_r2SCAN": {"cell_angstrom": [10.5, 10.5, 29.0], "elements": "Si Si O O Si O Si O Si Si O O O O O O Si O O Si O O Si O O O O O Si O O O O Si O O Si Si O O Si O Si Si O O Si Si O O O O O O Si O O O O O O O Si O O Si O Si Si O O Si O O O O O O Hf O Hf O O O Hf O O O O O O O Hf O O Hf O O O Hf O Hf Hf Hf Hf O Hf O Hf Hf O Hf O O O O O Hf O O Hf Hf O O Hf Hf O O O O O O O O O Hf Hf O O O Hf O Hf Hf Lu O O O O O Sc O O Sc Lu O Lu O Sc Lu O O Sc O", "tags": "01010000111000011101111001001111111001100001110001010110001110011110111022211112211121111122122211112122122121122121211221212111121112221121111211111111111111111111", "positions_angstrom": [[4.026, 0.804, 6.084], [9.28, 3.424, 10.378], [7.85, 9.579, 5.238], [8.006, 6.173, 10.006], [6.425, 9.243, 5.996], [7.815, 1.216, 8.452], [9.622, 6.257, 5.913], [5.628, 2.714, 8.731], [4.875, 8.405, 10.378], [2.864, 2.55, 10.682], [2.779, 5.904, 11.61], [0.784, 2.546, 5.393], [5.471, 4.987, 5.444], [0.204, 5.222, 5.213], [9.85, 6.064, 7.532], [6.073, 7.794, 9.455], [6.931, 2.14, 9.444], [1.847, 9.911, 9.472], [6.724, 6.075, 7.505], [6.659, 6.346, 9.103], [10.333, 4.214, 9.474], [3.67, 3.84, 10.156], [9.751, 6.764, 13.844], [9.876, 7.841, 5.566], [8.093, 5.905, 5.404], [4.907, 10.009, 10.289], [2.8, 4.302, 5.332], [1.184, 4.244, 7.406], [8.292, 5.76, 11.564], [6.472, 1.44, 10.817], [1.575, 6.148, 9.136], [2.226, 1.916, 9.328], [9.508, 1.842, 10.7], [4.753, 4.048, 9.0], [5.575, 5.274, 9.696], [3.598, 0.368, 7.618], [8.024, 10.09, 8.362], [2.287, 6.842, 10.403], [5.016, 7.974, 11.9], [4.524, 2.376, 5.928], [1.084, 0.961, 5.696], [5.212, 10.276, 5.612], [9.383, 9.387, 5.808], [9.119, 0.271, 11.029], [9.145, 4.347, 11.7], [3.897, 1.574, 11.459], [1.238, 4.073, 5.794], [2.177, 0.593, 8.406], [4.113, 4.438, 7.585], [7.216, 2.274, 13.608], [6.049, 7.687, 5.597], [3.512, 7.715, 9.786], [2.629, 0.649, 5.216], [8.503, 9.79, 9.884], [8.059, 0.928, 13.722], [6.734, 9.429, 7.598], [9.28, 9.691, 7.413], [1.032, 0.646, 7.284], [7.834, 3.454, 9.663], [1.769, 2.958, 11.779], [1.148, 7.865, 10.965], [10.432, 10.447, 5.115], [4.257, 4.004, 6.028], [8.22, 0.1, 12.322], [9.077, 6.923, 12.331], [1.447, 9.44, 10.97], [0.12, 10.283, 11.433], [0.467, 5.274, 8.426], [5.212, 0.591, 11.494], [7.667, 10.274, 14.83], [2.366, 9.778, 12.255], [6.55, 6.152, 5.911], [5.125, 10.168, 22.648], [7.59, 8.749, 21.306], [2.575, 10.292, 22.762], [1.46, 2.834, 14.436], [10.656, 5.453, 13.836], [-0.197, 1.604, 20.724], [5.138, 1.92, 18.619], [10.098, 10.319, 22.804], [9.426, 1.745, 22.452], [6.298, 8.886, 16.699], [-0.178, 8.564, 20.71], [8.688, 3.604, 15.462], [9.194, 5.082, 22.319], [0.953, 9.166, 16.886], [5.387, 6.586, 17.131], [6.079, 3.765, 18.6], [3.486, 4.821, 16.912], [-0.166, 5.088, 20.631], [2.686, 6.949, 22.689], [7.615, 4.897, 21.135], [4.438, 5.853, 15.406], [0.19, 3.408, 22.598], [8.059, 6.775, 22.779], [6.346, 10.353, 21.078], [4.269, 4.597, 13.813], [6.136, 10.56, 19.0], [5.066, 5.283, 20.719], [-0.334, 4.951, 18.495], [5.154, 1.693, 20.843], [5.005, 8.366, 18.515], [3.83, 8.631, 22.2], [1.52, 3.404, 21.072], [2.589, 10.457, 16.637], [2.342, 8.658, 20.786], [1.231, 10.355, 21.155], [6.535, 7.049, 19.248], [3.882, 1.445, 22.452], [-0.313, 1.404, 18.604], [6.368, 4.74, 15.728], [9.252, 8.424, 22.356], [-0.001, 6.835, 22.66], [3.628, 9.701, 18.04], [2.42, 5.196, 20.845], [3.647, 3.422, 19.124], [5.407, 2.135, 23.46], [7.466, 3.621, 17.17], [8.407, 5.557, 17.615], [8.277, 3.355, 23.16], [6.556, 6.723, 21.262], [4.622, 5.328, 18.734], [7.665, 1.265, 21.731], [1.002, 10.386, 19.118], [3.949, 5.332, 22.354], [7.397, 7.002, 16.57], [6.95, 5.332, 12.37], [9.348, 1.029, 16.66], [0.445, 6.819, 18.836], [3.106, 3.409, 22.523], [8.858, 8.472, 17.026], [5.006, 8.789, 20.546], [0.627, 4.254, 16.805], [5.178, 7.161, 22.636], [2.36, 1.54, 20.931], [1.313, 6.859, 21.091], [2.416, 3.267, 17.554], [8.932, 10.333, 18.879], [5.638, 4.688, 23.14], [1.007, 3.312, 19.079], [-0.103, 2.643, 15.66], [3.643, 6.995, 18.973], [-0.163, 8.729, 18.5], [6.467, 3.202, 22.221], [9.935, 9.71, 15.397], [9.698, 1.268, 14.019], [1.424, 10.423, 14.745], [5.634, 7.201, 14.425], [5.488, 0.014, 12.945], [8.473, 6.642, 14.869], [7.522, 10.436, 17.358], [2.818, 6.689, 14.461], [9.02, 3.133, 18.405], [5.656, 9.232, 14.557], [1.239, 1.188, 13.061], [3.736, 1.719, 17.138], [2.025, 4.696, 13.371], [6.611, 1.776, 17.136], [2.252, 8.59, 14.047], [4.925, 5.984, 12.345], [3.738, 9.445, 15.199], [1.185, 1.64, 17.039], [7.35, 4.163, 14.093], [0.126, 8.124, 14.098]]}, "run_times": ["melt and quench of 2 cells with the learned potential PET-MAD, 64 runs (164 atoms): 2,068 to 5,318 s each on 4 vCPUs (AMD EPYC, Intel Xeon).", "r²SCAN relaxation, 128 runs (164 atoms): 130 to 958 s each on 16 vCPUs (AMD EPYC, Intel Xeon).", "HSE06 single point, 4 runs (164 atoms): 495 to 709 s each on 16 vCPUs (AMD EPYC)."]}